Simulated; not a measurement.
{"formula": "CeCr4S8", "space_group": "R-3m", "property": "relaxed structure and formation energy", "method": {"name": "r²SCAN", "program": "dft", "known_error": "On compounds other than oxides and halides in our tests, it missed measured formation enthalpies by 0.06 eV per atom and volumes by 1.6% on average. Its competing phases and elements may have used any of our builds. Put on one zero, their energies agreed within 0.13 meV per atom in nine of ten, but about one magnetic run in fifty ended in another state."}, "notes": ["A learned potential took the relaxation's first steps, and DFT finished it. No distortion of lower symmetry was looked for, except any that an order of spins or orbitals brings, so the crystal may be unstable against one.", "The hull is built from a list of measured and predicted phases of these elements, in the same method. Most of those were relaxed by a learned potential and then loosely by DFT, which in a few left the potential's cell as it was.", "In our tests the cohesive energies of 22 transition metals missed by 0.4 eV per atom on average, and a compound carries its elements' errors in proportion.", "A label such as Cr1 counts that element's sites, in the structure's order.", "The formation energy is relative to fcc Ce, antiferromagnetic bcc Cr and orthorhombic S₈.", "Our list of phases has no other structure of this formula, so none was compared.", "r²SCAN leaves the 4f electron of trivalent Ce at the Fermi level, which can make an insulator a metal. A partly filled 4f shell has several states in r²SCAN, and a calculation can end in one that is up to 0.1 eV per atom above the lowest.", "Beside the open 4f shell of trivalent Ce, Eu or Yb, the gap in r²SCAN usually opens at the 4f levels, and was 4 to 8 times too narrow in our tests on five oxides.", "r²SCAN can choose the wrong magnetic order, or give one to a crystal that really has none.", "The moment on Ce is the spin alone, without the orbital moment, which opposes the spin and is usually larger."], "caution": "Some of these results are doubtful; see the notes after them.", "structure": {"cell": {"a": 6.956, "c": 18.807}, "sites": [["Ce", "3a", 0, 0, 0], ["Cr", "3b", 0, 0, 0.5], ["Cr", "9d", 0.5, 0, 0.5], ["S", "6c", 0, 0, 0.2359], ["S", "18h", 0.1641, 0.8359, 0.5711]], "relaxed_in": "r²SCAN", "before_relaxation": {"source": "a calculated one from the Alexandria database", "space_group": "R-3m", "cell": {"a": 7.002, "c": 18.798}, "sites": [["Ce", "3a", 0, 0, 0], ["Cr", "3b", 0, 0, 0.5], ["Cr", "9d", 0.5, 0, 0.5], ["S", "6c", 0, 0, 0.2349], ["S", "18h", 0.1642, 0.8358, 0.5695]]}}, "values": {"formation_energy_eV_per_atom": -1.237, "energy_above_hull_meV_per_atom": 43, "cohesive_energy_eV_per_atom": 4.43, "band_gap_eV": 0.16, "gap_is_direct": false, "least_direct_gap_eV": 0.18, "density_g_per_cm3": 3.82, "volume_Å3_per_atom": 20.21, "magnetic_order": "ferrimagnetic", "kind_of_order_is_decided_in_this_method": false, "net_moment_μB_per_formula_unit": 6.0, "dimensions_of_bonding": 3, "is_polar": false, "nearest_neighbours_Å": {"Cr–S": 2.39, "Ce–S": 2.72}, "neighbours": {"Ce": "6 S at 2.72 Å [CeS₆ octahedron, angles 81 to 99°]", "Cr1": "6 S at 2.39 Å [CrS₆ octahedron]", "Cr2": "6 S (2 at 2.39 and 4 at 2.43 Å) [CrS₆ octahedron, angles 87 to 93°]", "S1": "3 Cr at 2.39 Å", "S2": "3 Cr (1 at 2.39 and 2 at 2.43 Å) and 1 Ce at 2.72 Å"}, "shortest_distances_of_other_pairs_Å": {"Cr–Cr": 3.48, "Ce–Cr": 3.72}, "lowest_mixture_of_other_formulas": [{"formula": "Cr2S3", "space_group": "R-3", "share_of_atoms": 0.769, "formation_energy_eV_per_atom": -1.044, "structure_is_from": "the Materials Project"}, {"formula": "Ce3S5", "space_group": "Pnma", "share_of_atoms": 0.154, "formation_energy_eV_per_atom": -2.314, "structure_is_by_analogy": true}, {"formula": "CeS3", "space_group": "P2_1/m", "share_of_atoms": 0.077, "formation_energy_eV_per_atom": -1.567, "structure_is_by_analogy": true}], "energy_above_that_mixture_meV_per_atom": 43}, "notes_on_the_results": {"notes": ["The lowest orders lie so close that the rougher and the final runs rank them differently, so the kind of order isn't decided.", "Through its 6 S, Ce shares edges with 6 Cr, and corners with 6 Cr. Through its 6 S, Cr1 shares edges with 6 Cr, and corners with 6 Ce. Through its 6 S, Cr2 shares edges with 2 Ce and 6 Cr.", "The band gap is indirect, from a point near k = (0, 0.55, 0.54) to Γ. Both edges of the gap belong to the majority spin. The least direct gap within one spin lies at a point near k = (0, 0.55, 0.21). Here k is in the reciprocal axes of the conventional cell."]}, "run_times": {"relaxation_and_ground_state": ["The learned potential PET-OMat, first guess at the structure, which DFT may not use (13 atoms): 6 s on 4 vCPUs (AMD EPYC).", "r²SCAN single point, 10 runs: from 6 s (13 atoms, 4×4×4 k-mesh, light settings) to 30 s (26 atoms, 32 k-points, spin-polarised, light settings) on 4 vCPUs, summing to 2.7 min.", "r²SCAN single point, 6 runs (spin-polarised): from 10 s (13 atoms, 200 k-points) to 56 s (26 atoms, 100 k-points) on 16 vCPUs (Intel Xeon), summing to 2.2 min.", "r²SCAN relaxation, 4 runs (spin-polarised): from 12 s (13 atoms, 4×4×4 k-mesh, 5 steps) to 42 s (26 atoms, 32 k-points, 6 steps) on 16 vCPUs (Intel Xeon), summing to 87 s.", "r²SCAN single point, 2 runs (13 atoms, 4×4×4 k-mesh, spin-polarised, light settings): 31 to 33 s each on 4 vCPUs (Intel Xeon).", "r²SCAN single point with band energies, 3 runs (13 atoms, 200 k-points, spin-polarised): from 11 s (bands at 11 k-points) to 20 s (bands at 51 k-points) on 16 vCPUs (Intel Xeon), summing to 47 s.", "Together these used 86 vCPU-minutes."]}}